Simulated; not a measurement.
{"material": "amorphous SiO₂/largely crystalline HfO₂ with an oxide layer of 50% Al and 50% Dy, at 3.6×10¹⁴ cations/cm²", "family": "thinner and thicker dipole layers between amorphous silica and largely crystalline hafnia", "design": {"dopant": "Al", "codopant": "Dy", "share": 50, "cations": 4}, "added_cations_1e14_per_cm2": {"Al": 1.81, "Dy": 1.81}, "method": "Learned potentials made this structure. NEP89 quenched the two films, and PET-MAD relaxed them, and then, with every mass set to 25 u, melted the middle of the stack at 5000 K, held it at 3200 K for 4.5 ps, cooled it to 1400 K in 9 ps and then to 100 K, and relaxed it. r²SCAN in our DFT code at 500 eV (PAW, Γ point, dipole correction) then relaxed it for up to 12 steps, towards 0.12 eV/Å. Atoms tagged 0 stayed where the potentials put them, and those tagged 2 moved as one body. The undoped stacks' and crystalline oxides' values were calculated beforehand in our DFT code, with the same PAW files. A threshold shift is the vacuum step of a blank, which is the same stack with a layer of HfO₂, less this stack's. The learned potential is poor for open 4f shells, so it melted Y in place of Dy, and only the DFT relaxation tells the two apart. There Dy is trivalent, with its 4f electrons held in the core, so their levels are left out of the gap. The blank's layer has as many cations as this one. What HSE06 adds to the blank is taken from a blank with eight. No cell was tested for whether bonds still join the silica to the hafnia.", "check_against_measurements": "At this dose the method failed its check. With La, Al and Y, mean shifts from the blank were 0.165 V off, where predicting no shift gives 0.166, though the three came out in the measured order. From the stack with no layer, which wasn't the check's zero, they were 0.05 V off. The measured values were interpolated or scaled from other doses, and the other elements and quantities are unchecked at this one. Measured with Al alone, in other stacks: +40 mV for each 10¹⁴/cm² (Suarez-Segovia et al., IEEE Electron Device Letters), and +0.12 V for 0.56 nm of its oxide (Zheng et al., IEEE Transactions on Electron Devices, 2022). Measured with Dy alone, in other stacks: about −0.25 V from a 1 nm cap, of which an unknown share reached the interface (Van Elshocht et al., Journal of Vacuum Science and Technology B 27, 209, 2009).", "limits": "There is no silicon channel, gate metal or fixed charge, and the layer was put at the interface by hand. The potentials have no explicit long-range electrostatics. PET-MAD's energies favour large dipoles more than r²SCAN's do, so it probably exaggerates differences between layers. The slab's free faces can set its gap. The melt's height is fixed by an assumed volume for each oxide, which the added thickness mostly repeats.", "note": "This is one small glass. Its step scatters from glass to glass by 0.6 to 1.2 V, depending on the layer, so only the mean of many is a prediction. A state's shares are as our DFT code divides it among the atoms, and another division would give other shares.", "caution": "Some of these results are doubtful; see the notes after them.", "zero_of_the_shifts": "The blank only adds HfO₂ to HfO₂, which should shift nothing, yet its vacuum step lies 0.21 ± 0.05 V from that of the stack with no layer, for an unknown cause. So the zero of these shifts is unsure by about that much, and those from the blank were mostly more negative than the measured ones. This layer's mean shift is negative from the blank and positive from the stack with no layer, so the calculation doesn't show which way it moves a threshold.", "threshold_shift_of_all_cells_V": {"mean": -0.112, "standard_error": 0.088, "cells": 124, "mean_from_the_stack_with_no_layer": 0.103}, "r2SCAN": {"vacuum_step_hafnia_less_silica_eV": -1.6, "slab_gap_eV": 4.248, "highest_filled_state_shares": {"O": 0.94, "Si": 0.0, "Hf": 0.04, "Dy": 0.01, "Al": 0.01}, "lowest_empty_state_shares": {"O": 0.39, "Si": 0.0, "Hf": 0.61, "Dy": 0.0, "Al": 0.0}, "threshold_shift_V": -0.015, "largest_force_left_eV_per_angstrom": 0.105, "dopants": {"Al": {"effective_coordination_number": 3.95, "oxygen_bond_angstrom": 1.747, "share_of_its_oxygens_on_Si": 0.5, "share_of_its_oxygens_on_Hf": 0.38}, "Dy": {"effective_coordination_number": 6.62, "oxygen_bond_angstrom": 2.349, "share_of_its_oxygens_on_Si": 0.21, "share_of_its_oxygens_on_Hf": 0.79}}, "Si_O_Si_bridges": 43, "oxygens_on_one_Si": 10, "O_O_bonds": 0}, "structure_from_the_learned_potentials": {"cell_angstrom": [10.5, 10.5, 28.0], "elements": "O O Si O O O O Si O O O Si O O O Si O Si Si O O O O O O O Si O Si Si O O O Si O O Si O Si O Si O O O O Si O O Si O Si O O O O Si O O Si O O Si Si O O Si Si O Si Si O O O O Hf O O O O O O O O O Hf Hf O Hf Hf O O Hf O Hf O O O Hf O Hf Hf O O O O O O Hf Hf O O O Hf Hf O O Hf O Hf O O Hf O O O Hf O O O O Hf Hf O Hf O O O Hf O O O O Hf Hf Dy Al O Al O O Dy O O O", "tags": "1000100110000110010010110010011010101111100110011111001110000100111100112212111222122212111221121121212122212211121212112222122111122211211121211111111111", "positions_angstrom": [[6.514, 8.758, 10.135], [10.329, 9.98, 5.649], [3.38, 1.358, 6.352], [6.757, 5.049, 8.546], [0.665, 10.006, 10.237], [6.169, 8.656, 5.849], [4.841, 9.188, 8.031], [3.72, 8.012, 12.096], [4.987, 7.026, 12.524], [3.032, 5.545, 5.424], [8.821, 7.913, 5.725], [7.364, 7.682, 6.392], [7.902, 3.769, 6.577], [8.981, 7.977, 14.43], [2.983, 2.282, 10.437], [0.332, 0.782, 6.467], [10.494, 8.426, 7.757], [4.151, 2.0, 9.38], [10.331, 9.633, 8.846], [9.469, 2.91, 8.573], [9.498, 1.603, 10.843], [4.723, 3.605, 9.173], [6.048, 5.016, 11.143], [5.004, 0.629, 9.837], [10.488, 4.592, 6.869], [1.016, 7.548, 5.458], [8.833, 2.858, 10.064], [3.54, 8.05, 6.086], [9.413, 3.357, 7.012], [5.879, 5.699, 12.612], [8.788, 6.883, 10.012], [0.295, 0.471, 8.071], [9.101, 4.31, 10.753], [10.304, 8.426, 6.127], [7.3, 6.261, 13.342], [1.853, 0.997, 6.032], [0.176, 0.567, 11.412], [5.624, 4.523, 13.75], [2.469, 2.686, 11.913], [4.478, 10.008, 16.821], [9.89, 5.675, 10.346], [9.912, 2.078, 6.145], [6.963, 6.157, 6.088], [7.183, 2.856, 10.0], [0.557, 5.17, 9.286], [3.625, 4.202, 6.19], [1.872, 6.428, 7.589], [2.528, 6.909, 12.072], [7.901, 8.178, 9.476], [4.019, 8.685, 10.613], [6.172, 4.133, 9.762], [5.26, 0.503, 14.489], [3.558, 1.579, 7.959], [3.666, 2.724, 5.5], [0.132, 6.18, 11.67], [5.087, 9.466, 9.645], [3.704, 2.582, 12.963], [4.324, 0.111, 5.885], [2.386, 6.914, 6.106], [5.187, 4.408, 6.557], [7.48, 7.823, 7.992], [7.487, 7.391, 14.595], [4.714, 9.126, 6.43], [2.556, 3.998, 7.413], [6.437, 8.628, 14.641], [6.663, 10.246, 14.873], [1.472, 5.74, 12.469], [1.28, 1.576, 12.12], [6.7, 4.818, 6.934], [1.29, 4.928, 7.825], [7.217, 0.088, 16.364], [8.833, 9.498, 9.423], [6.36, 5.682, 22.512], [1.11, 8.436, 20.751], [4.8, 2.622, 14.608], [1.101, 5.709, 20.56], [4.378, 3.781, 16.465], [9.908, 6.052, 16.487], [8.216, 8.161, 17.417], [4.613, 8.438, 20.74], [4.612, 0.463, 20.555], [6.36, 0.432, 22.507], [6.829, 2.61, 15.024], [2.857, 5.684, 22.506], [9.862, 9.556, 21.049], [8.108, 1.719, 22.144], [2.765, 4.452, 18.776], [8.108, 6.968, 22.142], [1.311, 0.324, 18.32], [6.255, 9.702, 18.965], [10.185, 10.11, 12.586], [4.61, 1.721, 22.138], [4.608, 3.187, 20.749], [4.766, 0.6, 18.484], [7.935, 4.148, 16.896], [9.859, 8.121, 22.576], [1.805, 9.695, 16.717], [8.022, 10.011, 18.137], [6.357, 8.124, 22.563], [4.667, 4.922, 18.194], [4.609, 6.973, 22.133], [4.75, 6.736, 17.716], [6.357, 2.873, 22.573], [3.449, 9.241, 13.114], [1.105, 3.184, 20.748], [9.856, 5.679, 22.512], [8.115, 8.433, 20.751], [7.53, 4.441, 14.922], [9.855, 4.303, 21.042], [9.856, 2.871, 22.569], [6.539, 4.686, 18.918], [9.432, 3.842, 14.687], [8.337, 6.159, 17.888], [2.856, 4.304, 21.042], [8.772, 1.44, 17.834], [2.863, 8.123, 22.563], [0.846, 5.524, 18.357], [9.863, 0.431, 22.521], [7.87, 3.017, 18.53], [3.004, 1.673, 18.44], [2.857, 2.872, 22.569], [2.862, 9.556, 21.038], [8.115, 0.457, 20.564], [4.61, 5.708, 20.556], [9.916, 6.886, 18.785], [1.108, 1.72, 22.141], [2.864, 0.432, 22.505], [3.138, 1.664, 15.432], [7.285, 6.322, 15.823], [1.781, 7.128, 17.683], [3.412, 9.978, 14.989], [6.359, 4.304, 21.043], [8.106, 3.18, 20.749], [1.106, 6.97, 22.14], [3.384, 8.098, 15.474], [1.124, 5.696, 14.038], [8.107, 5.707, 20.56], [2.463, 2.852, 16.913], [6.109, 2.048, 18.457], [2.992, 9.638, 18.97], [1.105, 0.461, 20.56], [10.07, 9.745, 18.693], [6.366, 9.556, 21.038], [3.439, 8.222, 17.407], [9.095, 1.606, 15.679], [9.342, 9.647, 13.968], [1.937, 4.233, 11.983], [0.188, 4.977, 15.279], [9.644, 4.282, 18.887], [9.992, 10.164, 15.513], [10.467, 8.279, 16.754], [0.762, 1.779, 17.062], [7.915, 0.217, 13.954], [1.266, 4.411, 16.562]]}, "structure_after_r2SCAN": {"cell_angstrom": [10.5, 10.5, 28.0], "elements": "O O Si O O O O Si O O O Si O O O Si O Si Si O O O O O O O Si O Si Si O O O Si O O Si O Si O Si O O O O Si O O Si O Si O O O O Si O O Si O O Si Si O O Si Si O Si Si O O O O Hf O O O O O O O O O Hf Hf O Hf Hf O O Hf O Hf O O O Hf O Hf Hf O O O O O O Hf Hf O O O Hf Hf O O Hf O Hf O O Hf O O O Hf O O O O Hf Hf O Hf O O O Hf O O O O Hf Hf Dy Al O Al O O Dy O O O", "tags": "1000100110000110010010110010011010101111100110011111001110000100111100112212111222122212111221121121212122212211121212112222122111122211211121211111111111", "positions_angstrom": [[6.508, 8.803, 10.131], [10.329, 9.98, 5.649], [3.38, 1.358, 6.352], [6.757, 5.049, 8.546], [0.662, 9.992, 10.234], [6.169, 8.656, 5.849], [4.841, 9.188, 8.031], [3.639, 7.996, 11.931], [4.895, 7.028, 12.408], [3.032, 5.545, 5.424], [8.821, 7.913, 5.725], [7.364, 7.682, 6.392], [7.902, 3.769, 6.577], [8.887, 7.884, 14.284], [2.867, 2.31, 10.304], [0.332, 0.782, 6.467], [10.494, 8.426, 7.757], [4.129, 2.015, 9.37], [10.331, 9.633, 8.846], [9.469, 2.91, 8.573], [9.474, 1.593, 10.83], [4.723, 3.605, 9.173], [6.004, 5.005, 11.077], [4.974, 0.648, 9.852], [10.488, 4.592, 6.869], [1.016, 7.548, 5.458], [8.818, 2.852, 10.051], [3.54, 8.05, 6.086], [9.413, 3.357, 7.012], [5.771, 5.7, 12.513], [8.738, 6.89, 9.998], [0.295, 0.471, 8.071], [9.068, 4.311, 10.725], [10.304, 8.426, 6.127], [7.219, 6.232, 13.174], [1.853, 0.997, 6.032], [0.166, 0.571, 11.385], [5.5, 4.533, 13.64], [2.407, 2.719, 11.789], [4.334, 9.902, 16.533], [9.839, 5.684, 10.311], [9.912, 2.078, 6.145], [6.963, 6.157, 6.088], [7.171, 2.831, 9.982], [0.529, 5.186, 9.273], [3.625, 4.202, 6.19], [1.872, 6.428, 7.589], [2.462, 6.889, 11.871], [7.882, 8.199, 9.471], [3.984, 8.646, 10.469], [6.173, 4.112, 9.733], [5.144, 0.447, 14.228], [3.558, 1.579, 7.959], [3.666, 2.724, 5.5], [0.048, 6.198, 11.643], [5.081, 9.491, 9.62], [3.694, 2.62, 12.756], [4.324, 0.111, 5.885], [2.386, 6.914, 6.106], [5.187, 4.408, 6.557], [7.48, 7.823, 7.992], [7.379, 7.327, 14.449], [4.714, 9.126, 6.43], [2.556, 3.998, 7.413], [6.331, 8.557, 14.451], [6.533, 10.186, 14.618], [1.423, 5.755, 12.366], [1.255, 1.599, 12.074], [6.7, 4.818, 6.934], [1.29, 4.928, 7.825], [7.044, 0.055, 16.113], [8.827, 9.51, 9.408], [6.203, 5.502, 22.191], [0.953, 8.256, 20.43], [4.739, 2.581, 14.411], [0.945, 5.528, 20.239], [4.27, 3.679, 16.234], [9.758, 5.923, 16.243], [8.058, 8.046, 17.171], [4.457, 8.258, 20.418], [4.456, 0.283, 20.233], [6.204, 0.252, 22.186], [6.782, 2.544, 14.705], [2.701, 5.503, 22.184], [9.706, 9.376, 20.728], [7.951, 1.539, 21.823], [2.614, 4.31, 18.484], [7.952, 6.788, 21.82], [1.16, 0.198, 17.989], [6.108, 9.559, 18.652], [10.211, 10.13, 12.587], [4.453, 1.541, 21.817], [4.452, 3.006, 20.428], [4.632, 0.47, 18.188], [7.842, 4.016, 16.605], [9.703, 7.941, 22.255], [1.66, 9.586, 16.379], [7.878, 9.911, 17.833], [6.201, 7.943, 22.242], [4.514, 4.856, 17.934], [4.453, 6.793, 21.812], [4.628, 6.657, 17.448], [6.201, 2.693, 22.252], [3.304, 9.263, 12.865], [0.949, 3.004, 20.427], [9.7, 5.499, 22.191], [7.959, 8.253, 20.43], [7.474, 4.379, 14.658], [9.698, 4.123, 20.72], [9.7, 2.691, 22.248], [6.382, 4.55, 18.6], [9.373, 3.782, 14.387], [8.178, 6.036, 17.654], [2.7, 4.124, 20.72], [8.674, 1.339, 17.566], [2.706, 7.942, 22.241], [0.702, 5.406, 18.064], [9.706, 0.25, 22.199], [7.735, 2.894, 18.229], [2.855, 1.526, 18.15], [2.7, 2.692, 22.247], [2.706, 9.375, 20.716], [7.958, 0.277, 20.242], [4.454, 5.528, 20.235], [9.772, 6.773, 18.514], [0.951, 1.539, 21.819], [2.707, 0.251, 22.184], [3.027, 1.608, 15.156], [7.149, 6.226, 15.639], [1.632, 7.005, 17.365], [3.263, 9.942, 14.738], [6.203, 4.124, 20.722], [7.949, 3.0, 20.428], [0.95, 6.79, 21.819], [3.28, 8.021, 15.147], [1.123, 5.735, 13.941], [7.95, 5.527, 20.238], [2.339, 2.749, 16.656], [5.991, 1.897, 18.184], [2.822, 9.484, 18.649], [0.948, 0.281, 20.238], [9.93, 9.605, 18.394], [6.21, 9.376, 20.717], [3.286, 8.097, 17.067], [8.994, 1.557, 15.427], [9.219, 9.56, 13.822], [1.854, 4.246, 11.882], [0.09, 4.911, 15.031], [9.514, 4.142, 18.593], [9.759, 10.062, 15.409], [10.296, 8.142, 16.518], [0.637, 1.675, 16.737], [7.8, 0.111, 13.701], [1.135, 4.293, 16.3]]}, "notes_on_the_results": {"known_limit": "Where our DFT code holds a lanthanide's 4f shell in the core, it uses pslibrary's PAW files with an added f projector. That projector was set by agreement with VASP, so a repeat in VASP isn't wholly independent. "}, "run_times": ["melt and quench of 2 cells with the learned potential PET-MAD, 64 runs (154 atoms): 1,965 to 4,939 s each on 4 vCPUs (AMD EPYC, Intel Xeon).", "r²SCAN relaxation in our DFT code, 126 runs (154 atoms): 100 to 594 s each on 16 vCPUs (AMD EPYC, Intel Xeon).", "HSE06 single point in our DFT code, 4 runs (154 atoms): 413 to 609 s each on 16 vCPUs (AMD EPYC)."]}